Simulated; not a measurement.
{"formula": "SnTa3S8", "space_group": "P6_3mc", "property": "plasma frequency and Fermi velocity", "method": {"name": "r²SCAN", "program": "The DFT code and BoltzTraP2 26.3.1", "known_error": "In our tests on 28 metals, its plasma frequencies missed the measured ones by 13% in the median and were mostly too high, most of all in the magnets Fe and FeSn, at 1.7 and 2.6 times the measured."}, "notes": ["BoltzTraP2 interpolated the bands from 105 irreducible k-points. The sums over the Fermi surface are at 300 K, without spin–orbit coupling. The plasma frequency is Drude's, unscreened. All electrons are taken to have one mean free path λ, which isn't calculated. Correlations that make electrons heavier are left out."], "structure": {"cell": {"a": 6.99, "c": 12.741}, "sites": [["Sn", "2b", "1/3", "2/3", 0], ["Ta", "6c", 0.1651, 0.8349, 0.2479], ["S", "2a", 0, 0, 0.1307], ["S", "2b", "1/3", "2/3", 0.3607], ["S", "6c", 0.1602, 0.8398, 0.856], ["S", "6c", 0.5011, 0.4989, 0.6344]], "relaxed_in": "r²SCAN", "starting_structure": "a calculated one from the Alexandria database"}, "values": {"plasma_frequency_eV": 2.18, "rms_fermi_velocity_1e5_m_per_s": 3.32, "resistivity_times_mean_free_path_1e-16_ohm_m2": 37.0, "lowest_plasma_frequency_eV": 0.97, "highest_plasma_frequency_eV": 2.57, "resistivity_times_mean_free_path_along_best_axis_1e-16_ohm_m2": 27.2, "resistivity_times_mean_free_path_along_worst_axis_1e-16_ohm_m2": 134}, "ground_state": {"method": "r²SCAN", "program": "dft", "energy_above_hull_meV_per_atom": 59, "magnetic_order": "none"}, "notes_on_the_results": {"notes": ["The plasma frequency is 2.57 eV in the ab plane and 0.97 along c, with a root mean square of 2.18. On their own k-mesh, these sums have 0.37 states per eV and atom at the Fermi level.", "The resistivity times λ is 27.2 × 10⁻¹⁶ Ω m² in the ab plane and 134 along c, with a harmonic mean of 37.0."]}, "run_times": {"this_property": ["r²SCAN single point with band energies, 5 runs (24 atoms, 108 k-points): from 15 s (bands at 56 k-points) to 88 s (bands at 320 k-points) on 16 vCPUs, summing to 3.8 min.", "BoltzTraP2, band interpolation and Boltzmann transport, 3 runs (24 atoms, 8 bands): from 2 s (105 irreducible k-points) to 3 s (56 irreducible k-points) on 4 vCPUs (Intel Xeon), summing to 8 s.", "Together these used 62 vCPU-minutes."]}}